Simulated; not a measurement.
{"formula": "In2O(PO4)", "space_group": "P-1", "property": "point defect", "of": {"defect": "O vacancy", "site": ["O", "2i", 0.2559, 0.9865, 0.0359]}, "method": {"name": "r²SCAN supercell at one k-point, searched from several starting structures in PBEsol, corrected for its size, and set against HSE06's band edges", "program": "VASP 6.6.1, with our DFT code for the band edges and the permittivity, and pydefect 0.10.1 for the correction", "known_error": "Seven anion vacancies' levels were 0.6 eV from measured ones on average; formation energies were 0.5 eV off for Schottky and Frenkel pairs, nearly all in halides, and a like calculation of neutral oxygen vacancies was 0.8 eV off."}, "notes": ["The remaining notes are on the crystal's structure and ground state.", "The gap in r²SCAN is typically 20 to 30% too narrow, by our tests."], "caution": "Some of these results are doubtful; see the notes after them.", "values": {"host_band_gap_eV": 3.35, "stable_charges": [2, 0], "further_charges_may_be_stable": true, "transition_levels": [{"charges": "+2/0", "above_valence_band_eV": 1.87, "below_conduction_band_eV": 1.47}], "formation_energy_with_fermi_level_at_valence_band_top_eV": {"+2": -2.67, "+1": -0.68, "0": 1.07}, "formation_energy_with_fermi_level_in_mid_gap_eV": 0.67, "growth_for_these_energies": {"favours_the_defect": "most", "chemical_potentials_from_elements_at_0_K_eV": {"O": -3.19}, "in_equilibrium_with": ["elemental In", "solid In₃(PO₄)₂ from the Materials Project"]}, "opposite_growth": {"chemical_potentials_from_elements_at_0_K_eV": {"O": -2.73}, "in_equilibrium_with": ["solid In₂O₃ from the Materials Project", "solid InPO₄ from the Materials Project"], "adds_to_formation_energy_eV": 0.45}, "capture_of_a_carrier": {"charge_before": 0, "captures": "hole", "zero_phonon_line_eV": 1.75, "relaxation_energy_eV": 1.16, "mean_phonon_energy_meV": 36, "huang_rhys_factor": 32.2, "classical_barrier_to_nonradiative_capture_eV": 0.08, "emission_peak_if_radiative_eV": null, "emission_width_at_300_K_eV": null}}, "structure": {"cell": {"a": 5.259, "b": 6.368, "c": 6.832, "alpha": 107.64, "beta": 109.26, "gamma": 95.76}, "sites": [["In", "2i", 0.0693, 0.2878, 0.0127], ["In", "2i", 0.3332, 0.8689, 0.7297], ["P", "2i", 0.334, 0.3195, 0.6042], ["O", "2i", 0.1014, 0.3064, 0.3896], ["O", "2i", 0.2085, 0.1752, 0.7112], ["O", "2i", 0.2559, 0.9865, 0.0359], ["O", "2i", 0.4216, 0.7674, 0.4375], ["O", "2i", 0.4434, 0.5639, 0.7749]], "relaxed_in": "r²SCAN", "starting_structure": "a measured one from the Crystallography Open Database"}, "ground_state": {"method": "r²SCAN", "program": "our DFT code", "energy_above_hull_meV_per_atom": 0, "magnetic_order": "none"}, "notes_on_the_results": {"notes": ["Charges from +2 to −2 were calculated, in a supercell of 80 atoms whose images lie 10.5 Å apart. There, at one mean-value k-point, away from Γ, VASP relaxed 13 defect structures with PBEsol, and then, with r²SCAN, the best at each charge that the defect held. A relaxation stops, often at its first step in the second functional, once it is predicted to gain under 4 meV more in the first or 8 meV in the second, and that gain is counted. One that runs out of steps may have up to 50 meV left. The size correction (after Kumagai and Oba) uses a static permittivity of 11.3 to 13.2 by axis. Of three sites it is on the one that is lowest at a charge of 0, by 0.23 and 0.47 eV in PBEsol. Its other charges were started only there, and on another site its levels may differ. Of the five sites that O has, only three were calculated.", "Aligned by the mean electrostatic potential, HSE06's valence-band top lies 0.39 eV below r²SCAN's, and its conduction-band bottom 0.21 eV above r²SCAN's, whose gap is 2.75 eV with the supercell's settings. Unless it is said below, a deep level stays put while those edges move, so its depth changes by that edge's shift.", "The level (+2/0) takes more than one electron at once (negative U), and there the charge +1 lies 0.12 eV higher.", "At a charge of 0, its 4 nearest In (at first 2.12 to 2.26 Å away) move by up to 0.3 Å outwards and 0.6 Å inwards. At a charge of +2, its 4 nearest In (at first 2.12 to 2.26 Å away) move about 0.25 Å outwards.", "At a charge of 0 the defect can capture a hole from the valence-band top, which frees 1.75 eV. The atoms then move, by 8.0 amu^½ Å in mass-weighted distance, and give 1.16 eV to phonons, so the emission peaks at 0.59 eV. Of that relaxation, 0.31 eV is the correction for the cell's size, mostly for the ions' polarisation beyond it. The motion and its forces are only those within the cell. By the forces that set off that motion, the phonons' mean energy is 36 meV, and so the Huang–Rhys factor is 32. That makes the band 0.48 eV wide at half its height in the cold, and 0.62 eV at 300 K. The two states' parabolas cross 0.08 eV up, which is the classical barrier to capture without light. Any error in HSE06's gap passes into these energies. This capture is at the level (+1/0), 1.75 eV above the valence-band top and 1.59 eV below the conduction-band bottom. That isn't among the levels above, since the state at a charge of +1 misses being stable by 0.12 eV where it comes nearest. In that state, with one unpaired electron and 55% of the atoms' spin on three In and two O, its 4 nearest In (at first 2.12 to 2.26 Å away) move by up to 0.3 Å outwards. Stiff modes rule the phonons' mean energy, so the Huang–Rhys factor is a lower bound. By these energies so much of what the capture frees goes to phonons that it would hardly give light, so its peak and width are only for information. The hole is taken from its band's edge, though by this method it first traps itself in this crystal, by 0.92 eV, which would lower the zero-phonon line by as much. In our tests in GaN, this method's emission peaks were 0.15 to 0.9 eV too low.", "A separate search, for the crystal's doping limits, found this defect lower, with a formation energy at the valence-band top of −3.54 eV at a charge of +4, though perhaps on another site. So a stable charge or a level may be missing or wrong here.", "O₂ is taken as no richer than at 1000 K and 1 bar, and all else is at 0 K. With the Fermi level less than 1.34 eV above the valence-band top its energy is below zero, so it would form until it had pushed the Fermi level back.", "HSE06 often makes so wide a gap too narrow, by a few tenths of an eV or, in the widest, by over 2 eV, so levels may lie further from one edge or both than is given, and one just inside the true gap may be missed. The edges' error also passes into the formation energies of charged states, and of those with a shallow or localised carrier."]}, "run_times": {"this_property": ["Our DFT code, r²SCAN single point (16 atoms, 48 k-points): 12 s on 4 vCPUs (AMD EPYC).", "Our DFT code, HSE06 single point with band energies (16 atoms, 48 k-points, bands at 2 k-points): 2.2 min on 16 vCPUs (AMD EPYC).", "Our DFT code, r²SCAN single point with band energies (16 atoms, 120 k-points, bands at 4 k-points): 8 s on 16 vCPUs (AMD EPYC).", "Our DFT code, r²SCAN DFPT Γ-point phonons, permittivity and Born charges with their ground state (16 atoms, 80 k-points, further k-points of its own for the field's response): 50 s on 16 vCPUs (AMD EPYC).", "pydefect, finite-size charge corrections, 13 runs: 2 to 3 s each on 4 vCPUs (AMD EPYC), summing to 31 s.", "Its runs, timed or not, include those on the perfect crystal, and any on an element, but not those behind its hull of competing phases."]}}